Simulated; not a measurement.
{"step": "SiHCl3* → SiCl3* + H*", "covered_by": "Ni*, 24 in the cell, or 22.9 a nm²", "face": "δ-Ni₂Si(100)", "about": "Part of a network of reactions for the thermal atomic layer deposition of Ni2Si on itself. The slab was cut from the crystal at rev-vdW-DF2's lattice (a = 5.016, b = 3.715, c = 7.040 Å), and is 6.9 Å thick, with its lowest 44% of atoms held and Ni outermost. In rev-vdW-DF2 it had the lowest surface energy, by only 1 to 3%, of 57 endings of 9 low-index faces that aren't polar, each in its smallest cell, at chemical potentials midway between those of the film's equilibria with its two neighbouring solids. In rev-vdW-DF2's tests of this slab with Cl, CO and an adatom, a finer k-mesh than the energies' moved an energy of adsorption by up to 0.007 eV (0.5%), a wider cell (where the site was the same) by 0.009 eV (0.7%), and more held layers by 0.07 eV (5.0%), where the percentages are of those energies' mean size. The film is taken to be this form of the crystal, though it may grow in another, or be amorphous.", "method": "Plane-wave PAW DFT in our DFT code. rev-vdW-DF2 made the structures and vibrations, from starts that learned potentials proposed, and r²SCAN+rVV10, optB88-vdW and RPBE are single points on those structures. optB88-vdW is close kin to rev-vdW-DF2, so their agreement shows little. RPBE has no dispersion, so it binds large fragments too weakly, to the slab and to each other. A star marks what is adsorbed. Energies are electronic, with no zero-point energy unless they say so. PET-MAD ran with D3 dispersion. The slab is Ni48Si24, with its lowest 32 atoms held, in a cell of 1.05 nm² by 27.5 Å, with a dipole correction. Its k-mesh is 2×2 shifted for structures and 3×3 for energies, which are extrapolated from a Gaussian smearing of 0.2 eV. Each energy had a search for lower electronic states. rev-vdW-DF2's also tested for a magnet, and the other methods have spin only where it found one. In a bond or a structure the slab's atoms are marked (s) and the layer's (l), and z is from the slab's highest atom under the layer alone. Atoms count as bonded within 1.22 times the sum of their covalent radii plus 0.1 Å, and hollows of different stacking aren't told apart. Wavenumbers are with the slab held still, so by the reduced mass the stretch of a bond to one of its atoms is too low, by up to about half where that atom is much the lighter. The layer is held still too, so the stretch of a heavy atom's bond to one of its light atoms can be several times too low. The layer serves as the surface. Its atoms stay near their places in the lowest arrangement found in which all touch the slab, and none of the slab's moves by over about 1.8 Å. Each energy is taken against that layer alone. Whatever the equation names is added to the whole layer. Whether such a layer would form, or last at a process's temperature, isn't tested here. Each reactant and product is at its lowest found, in a cell of its own with the whole layer. But SiHCl3* was sought by landing the free molecule, so a lower form may lie behind a barrier. A path may pass through such a form, and the values still count from the given one.", "the_layer_alone_in_rev-vdW-DF2": {"copies_by_their_bonds": {"Ni to 1 Ni": 8, "Ni to 3 Ni and 2 Si": 4, "Ni to 3 Ni": 4, "Ni to 1 Ni and 1 Si": 4, "Ni to 4 Ni and 1 Si": 4}, "contacts_of_bonding_length_between_copies": {"Ni–Ni": 72}}, "search": "The learned potential PET-MAD began 18 scans and 40 guesses with the bonds half made, and refined the lowest. DFT tried 2 of its lowest paths, and a lower one may exist. Moves between sites are taken to be faster than the step.", "known_errors": ["Against 15 barriers of small molecules on Ru, Rh, Ir and NiAl, derived from measurements (three are those of functionals that match molecular beams, one of them RPBE), the mean absolute error was 0.41 eV (46% of the mean size) in rev-vdW-DF2, 0.50 (55%) in r²SCAN+rVV10, 0.35 (39%) in optB88-vdW and 0.16 (18%) in RPBE. On average rev-vdW-DF2 put the 7 from the gas 0.56 eV (77%) too low, the 5 splittings on the surface 0.29 eV (31%) too low and the 3 recombinations 0.28 eV (22%) too high. In rev-vdW-DF2, 29 differences between them of over 0.2 eV (0.87 on average) were 58% off, and 86% had the right sign. So rev-vdW-DF2 missed our pass mark (0.2 eV and 25%, with differences under 50% off and 85% right in sign). RPBE met it. Trends between faces are barely tested. No measured case had a halogen, a precursor or a large ligand, or was on Mo or a silicide.", "That check is of clean faces. Among spectators only two values were checked, water's binding among O on Ru and CO's barrier to burning among O on Rh (with 0.44 of a layer, against the measured 0.5), and the mean absolute error was 0.18 eV (20% of the mean size) in rev-vdW-DF2, 0.33 (37%) in r²SCAN+rVV10, 0.18 (21%) in optB88-vdW and 0.27 (30%) in RPBE. These are too few for a pass.", "A lower arrangement may exist. A fragment that is no step's reactant has seldom had such a start.", "Of 161 random states and tops on covered faces, a search twice as long from another seed found one lower by over 0.1 eV for 29 (18%), by 1.12 eV at most, and only a higher one for 25. It found one for 1 of the 2 that had none.", "In 14 random cases with no spin in the narrower cells, VASP's r²SCAN+rVV10 gave the saddles' heights over their two ends within 0.008 eV of this program's on average (1.0% of their mean size), and 0.04 eV at worst."], "outcome": "The top is a saddle that was converged on DFT's forces, with a negative curvature along its mode. DFT relaxations from its two sides gave the structures before and after it. Those could stop at 0.05 eV/Å, so either may be a shelf and no true minimum. The saddle's mode hardly changes the reacting Si–H distance, so it's mainly another motion, such as a turn, a slide or an approach to the slab.", "top_above_the_reactants_eV": {"covered": {"rev-vdW-DF2": 0.02, "r²SCAN+rVV10": 0.05, "optB88-vdW": 0.03, "RPBE": 0.07, "range": "0.05 eV, of values near zero (0.03 eV without RPBE)"}, "clean": {"rev-vdW-DF2": 0.04, "r²SCAN+rVV10": 0.06, "optB88-vdW": 0.03, "RPBE": 0.06}}, "top_above_the_free_molecule_eV": {"covered": {"rev-vdW-DF2": -0.97, "r²SCAN+rVV10": -1.08, "optB88-vdW": -1.0, "RPBE": 0.06, "range": "1.14 eV, 147% of their mean size (0.11 eV without RPBE)", "signs": "differ, but only by RPBE's"}, "clean": {"rev-vdW-DF2": -1.53, "r²SCAN+rVV10": -1.75, "optB88-vdW": -1.48, "RPBE": -0.56}}, "rise_of_the_top_from_the_clean_face_eV": {"rev-vdW-DF2": 0.56, "r²SCAN+rVV10": 0.67, "optB88-vdW": 0.48, "RPBE": 0.61, "range": "0.19 eV, 33% of their mean size (0.19 eV without RPBE)", "signs": "agree"}, "rates": {"about": "By transition-state theory, at kT/h over the highest in free energy of the top and the two sides, with no tunnelling, diffusion or count of equivalent paths. Where two fragments meet, a constant is per site, and is to be multiplied by both coverages. The adsorbate's atoms vibrate harmonically on a rigid slab, with imaginary modes and those under 50 cm⁻¹ raised to that, which understates the entropy of what is loosely bound. They leave out the layer's own vibrations and the entropy of its arrangements. The products apart have no energy here, so no rise to them is counted.", "°C": [200, 300, 400], "forward": {"rev-vdW-DF2_zero_point_change_to_the_top_eV": -0.03, "rev-vdW-DF2_prefactor_over_the_top_at_300_°C_per_s": "1.8e+12", "log10_rate_constant_per_s": {"rev-vdW-DF2": [12.4, 12.4, 12.4], "r²SCAN+rVV10": [12.0, 12.1, 12.1], "optB88-vdW": [12.3, 12.3, 12.3], "RPBE": [11.8, 11.9, 12.0], "range": [0.6, 0.5, 0.4], "range_without_RPBE": [0.4, 0.3, 0.3]}}, "from_the_gas": {"about": "Of an ideal gas that is trapped at every collision, and then either leaves or takes this step, on 15 sites a nm².", "collisions_per_site_and_s_at_10_Pa": [6900.0, 6300.0, 5800.0], "log10_chance_per_collision": {"rev-vdW-DF2": [0.0, 0.0, 0.0], "r²SCAN+rVV10": [0.0, 0.0, 0.0], "optB88-vdW": [0.0, 0.0, 0.0], "RPBE": [-5.0, -4.7, -4.5], "range": [5.0, 4.7, 4.5], "range_without_RPBE": [0.0, 0.0, 0.0]}}}, "in_rev-vdW-DF2": {"apart": {"SiHCl3*": "Cl to 1 Ni (×2)", "H*": "H to 3 Ni"}, "along_the_path": {"before": {"eV_against_the_top_on_the_structures_mesh": -0.02, "parting_Si2–H3_Å": 1.48, "bonded": "Cl to 1 Ni (×2)"}, "top": {"eV_against_the_top_on_the_structures_mesh": 0.0, "parting_Si2–H3_Å": 1.51, "bonded": "Cl to 1 Ni (×2)"}, "after": {"eV_against_the_top_on_the_structures_mesh": -1.43, "parting_Si2–H3_Å": 2.65, "bonded": "Cl to 1 Ni; Si to 2 Ni; H to 3 Ni; Cl to 2 Ni"}}, "at_the_top": {"bonds_to_the_slab_Å": {"Cl1–Ni(l)": [2.31], "Cl4–Ni(l)": [2.31]}, "own_bonds_Å": {"Cl1–Si2": 2.09, "Si2–H3": 1.51, "Si2–Cl4": 2.11, "Si2–Cl5": 2.05}, "bader_charge_e": -0.04, "bader_charges_e": {"Cl1": -0.7, "Si2": 2.65, "H3": -0.58, "Cl4": -0.7, "Cl5": -0.72}, "work_function_eV": {"the_layer_alone": 4.95, "with_it": 4.53}, "moment_of_the_cell_μB": {"the_layer_alone": 10.81, "with_it": 9.98}, "wavenumbers_cm-1": "27i 33 43 56 90 114 163 186 214 390 482 540 610 632 1913", "structure_Å": "Cl1 0.00 0.00 4.67; Si2 -0.05 2.09 4.72; H3 0.79 2.64 3.59; Cl4 -2.08 2.64 4.61; Cl5 0.60 2.68 6.58; Ni(l) -0.06 -0.03 2.36; Ni(l) -2.68 2.55 2.38"}}, "notes": ["SiHCl3* is bound differently on the clean face (Cl to 1 Ni; Si to 1 Ni; H to 1 Ni), so the two faces' values are of unlike states.", "SiHCl3* is taken as it lands from the gas, with no full bond from its Si to the slab. A form with one may be much lower, and may be the one in which it lands on another face.", "The two faces' tops are bound in unlike ways, so their difference includes a change of path."], "doubts": ["Some of these results are doubtful; see the notes after them."], "notes_on_the_results": {"doubts": ["SiHCl3* has a moment in r²SCAN+rVV10 that differs from rev-vdW-DF2's by over 2 μB, so that energy may include the slab's own magnetism.", "In rev-vdW-DF2 2 of 5 starts of SiHCl3* didn't stay as they were. The lowest of those became SiCl3* + H*, 1.19 eV below the given state, which may be short-lived.", "On PET-MAD 63 of 112 starts of SiHCl3* broke up, so it may split as it lands. Its state is only the lowest that stayed whole.", "In rev-vdW-DF2 3 of 5 starts of SiHCl3* on the clean face didn't stay as they were. The lowest of those became SiCl3* + H*, 0.17 eV below the given state, which may be short-lived.", "On PET-MAD 28 of 112 starts of SiHCl3* on the clean face broke up, so it may split as it lands. Its state is only the lowest that stayed whole.", "H* has a moment in r²SCAN+rVV10 that differs from rev-vdW-DF2's by over 2 μB, so that energy may include the slab's own magnetism.", "The top has a moment in r²SCAN+rVV10 that differs from rev-vdW-DF2's by over 2 μB, so that energy may include the slab's own magnetism.", "The layer alone has a moment in r²SCAN+rVV10 that differs from rev-vdW-DF2's by over 2 μB, so that energy may include the slab's own magnetism."]}, "run_times": ["a search for a fragment's layers with the learned potential PET-MAD (97 atoms): 2,556 s on 16 vCPUs (AMD EPYC).", "anneals by molecular dynamics, and relaxations with a learned potential, and not DFT (96 atoms): 114 s on one shared H100.", "relaxations with a learned potential, and not DFT (96 atoms): 1 s on one shared H100.", "rev-vdW-DF2 relaxation of a slab in our DFT code, 4 runs (96 atoms): 242 to 462 s each on 16 vCPUs (AMD EPYC).", "rev-vdW-DF2 single point on a slab in our DFT code, with a search for lower electronic states, 3 runs (96 atoms): 281 to 377 s each on 16 vCPUs (AMD EPYC, Intel Xeon).", "a search for a fragment's poses with the learned potential PET-MAD (101 atoms): 1,328 s on 16 vCPUs (Intel Xeon).", "a search for a step's saddles with the learned potential PET-MAD (101 atoms): 1,896 s on 16 vCPUs (AMD EPYC).", "rev-vdW-DF2 search for a saddle and its ends in our DFT code, with the learned potential PET-MAD choosing the steps (101 atoms): 6,162 s on 16 vCPUs (Intel Xeon).", "r²SCAN+rVV10 single point on a slab in our DFT code, with a search for lower electronic states (96 atoms): 3,176 s on 16 vCPUs (Intel Xeon).", "optB88-vdW single point on a slab in our DFT code, with a search for lower electronic states (96 atoms): 814 s on 16 vCPUs (Intel Xeon).", "RPBE single point on a slab in our DFT code, with a search for lower electronic states (96 atoms): 301 s on 16 vCPUs (Intel Xeon).", "rev-vdW-DF2 single point on a slab in our DFT code, with a search for lower electronic states (101 atoms): 159 s on 32 vCPUs (AMD EPYC).", "r²SCAN+rVV10 single point on a slab in our DFT code, with a search for lower electronic states (101 atoms): 1,316 s on 32 vCPUs (Intel Xeon).", "optB88-vdW single point on a slab in our DFT code, with a search for lower electronic states (101 atoms): 238 s on 32 vCPUs (Intel Xeon).", "RPBE single point on a slab in our DFT code, with a search for lower electronic states (101 atoms): 264 s on 32 vCPUs (Intel Xeon).", "rev-vdW-DF2 force constants of an adsorbate by finite differences in our DFT code (101 atoms): 1,390 s on 16 vCPUs (Intel Xeon)."]}